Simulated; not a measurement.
{"formula": "La2Zr2O7", "space_group": "Fd-3m", "property": "relaxed structure and ground state", "method": {"name": "RPBE", "program": "dft", "in_general": "The crystal is relaxed with density functional theory in a plane-wave PAW code, using RPBE, a GGA functional, with spin. DFT starts from a learned potential's guess (PET-MAD or PET-OMat) where that lies near the starting structure, and from the starting structure too where the guess goes far. A few collinear magnetic orders are tried wherever a moment survives, and the relaxation keeps the starting symmetry unless such an order lowers it. All this is at 0 K, for perfectly ordered crystals, without zero-point energy, spin–orbit coupling, a Hubbard U or long-range dispersion forces."}, "values": {"volume_Å3_per_atom": 14.88, "density_g_per_cm3": 5.8, "formation_energy_eV_per_atom": -3.324, "band_gap_eV": 4.09, "least_direct_gap_eV": 4.09, "magnetic_order": "none"}, "structure": {"origin_choice": 2, "cell": {"a": 10.941}, "sites": [["La", "16c", 0, 0, 0], ["Zr", "16d", 0.5, 0.5, 0.5], ["O", "8a", 0.125, 0.125, 0.125], ["O", "48f", 0.419, 0.125, 0.125]], "relaxed_in": "RPBE", "starting_structure": "a measured one from the Crystallography Open Database", "before_relaxation": {"space_group": "Fd-3m", "origin_choice": 2, "cell": {"a": 10.786}, "sites": [["La", "16c", 0, 0, 0], ["Zr", "16d", 0.5, 0.5, 0.5], ["O", "8a", 0.125, 0.125, 0.125], ["O", "48f", 0.42, 0.125, 0.125]]}}, "measured": ["Measured at an unlisted temperature: a = 10.786 Å (Deiseroth and Müller-Buschbaum, Zeitschrift für anorganische und allgemeine Chemie, 1970; COD 2002248). The relaxed volume is 4.4% larger. In the measured cell, the relaxed fractional coordinates put every atom within 0.02 Å of its measured place."], "notes_on_the_results": {"notes": ["Relaxed La₂Zr₂O₇: space group Fd-3m, 22 atoms in the primitive cell, 14.88 Å³ per atom, 5.80 g/cm³", "Neighbours: La has 8 O (2 at 2.37 and 6 at 2.68 Å, the nearest two 180° apart). Zr has 6 O at 2.13 Å [ZrO₆ octahedron, angles 83 to 97°]. O1 has 4 La at 2.37 Å. O2 has 2 Zr at 2.13 Å (131° apart) and 2 La at 2.68 Å. The shortest La–La distance is 3.87 Å, La–Zr 3.87 Å and Zr–Zr 3.87 Å.", "Formation energy: −3.324 eV per atom, from double hcp La (space group P6_3/mmc), hcp Zr (space group P6_3/mmc) and O₂ molecules.", "Magnetism: no moments survive from a start with parallel spins.", "Band gap (RPBE): 4.09 eV, direct, at Γ."]}, "run_times": {"this_calculation": ["RPBE single point, 2 runs (22 atoms): 7 s (3×3×3 k-mesh, spin-polarised) and 7 s (5×5×5 k-mesh) on 4 vCPUs (AMD EPYC).", "RPBE relaxation (22 atoms, 3×3×3 k-mesh, 5 steps): 8 s on 4 vCPUs (AMD EPYC).", "RPBE single point with band energies, 2 runs (22 atoms, 3×3×3 k-mesh): 5 s (bands at 5 k-points) and 9 s (bands at 20 k-points) on 4 vCPUs (AMD EPYC).", "Together these used 2.4 vCPU-minutes."]}}